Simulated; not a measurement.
{"material": "Nb(110) on TiC(001) (rock salt structure)", "family": "metal films on conducting carbides and nitrides", "design": {"metal": "Nb(110)", "substrate": "TiC(001)"}, "interface": "Nb(110) on TiC(001) (rock salt structure)", "metal_structure": "bcc", "model": "A clean film on a clean face, at 0 K. It is strained to a common cell with at least six of its atoms to a layer, and never to a smaller one or a multiple of that, even where the two lattices match, so it usually meets the face at many different sites. The work of adhesion is the work to part them, or twice the metal's surface energy if that is less. The contact angle follows from it by the Young–Dupré equation.", "method": "r²SCAN+rVV10 with PAW at 450 eV, in the DFT code. The learned potential PET-MAD searched for the face's reconstruction and the film's placing, and DFT relaxed the lowest that it found, with the ceramic's lower half held and the film's outer layers rigid. There is no dipole correction. Each material's crystal and surface energy, and an insulator's band edges, were calculated once beforehand, and aren't among this design's timed runs.", "check_against_measurements": {"summary": "The work of adhesion was compared with published wetting, mostly read at second hand (Samsonov 1980, Xiao 1996, Nicholas 1998, Frage 2002, and others). Nearly all is of liquid drops, whose works were divided by 0.78, the median ratio of the liquids' measured tensions to the calculated surface energies. Only six pairs on these crystals were scored, too few for a verdict. Changes between Ag, Cu, Co and Ni on TiN were 0.89 J/m² off, against 1.68 for predicting none. The one change of substrate was 2.7 J/m² off, against a single doubtful angle for Co on ZrN, so the least change is supported only for a change of metal. On TiN and TiC, Ag, Cu, Co and Sn came out 0.5 to 1.2 J/m² too high. Pairs that reacted in the laboratory or were disputed were left out, though some are allowed here, such as Co on TiC. The angle was not scored, and the height is unchecked. Those six are all on the rock salt structure. Two that were found later, Cu on Mo₂C and Ag on Ti₂SnC, were missed by 0.1 and 0.2 J/m². The second was calculated to wet fully, so its value is just twice silver's surface energy. The other structures are unchecked, as are films of Sb, Bi and compounds.", "properties": {"work of adhesion": {"bar": "missed, with an error in a change of 1.30 J/m² where at most 0.45 was allowed, on 4 independent changes where 8 were needed", "least_change_taken_as_resolved": "1.5 J/m²"}}}, "work_of_adhesion_J_per_m2": 3.83, "work_to_part_J_per_m2": 3.83, "work_to_part_before_sides_relax_J_per_m2": 5.34, "work_to_part_by_PET_MAD_J_per_m2": 3.49, "given_back_as_sides_relax_J_per_m2": {"film": 0.27, "ceramic": 1.24}, "contact_angle_degrees": 57, "metal_surface_energy_J_per_m2": 2.48, "ceramic_surface_energy_mean_of_both_faces_J_per_m2": 2.1, "first_layer_above_highest_ceramic_atom_angstrom": 1.52, "first_layer_to_nearest_ceramic_atom": {"Nb–C": {"least_angstrom": 2.17, "mean_angstrom": 2.32, "film_atoms": 12, "film_atoms_near_the_least": 12, "near_means_within_angstrom": 0.35}, "Nb–Ti": {"least_angstrom": 2.57, "mean_angstrom": 2.76, "film_atoms": 12, "film_atoms_near_the_least": 10, "near_means_within_angstrom": 0.35}}, "in_the_top_angstrom_of_a_cell_of_the_bare_face": "1 C and 1 Ti", "area_angstrom2": 93.3, "film_principal_strains": [0.018, -0.005], "angle_as_laid_between_film_shortest_in_plane_bond_and_face_shortest_repeat_degrees": 26.6, "k_mesh": [3, 3, 1], "structure_relaxed_by_PET_MAD": {"cell_angstrom": [[-6.111, 6.111, 0.0], [-9.166, -6.111, 0.0], [0.0, 0.0, 26.89]], "elements": ["C", "C", "C", "C", "C", "C", "C", "C", "C", "C", "Ti", "Ti", "Ti", "Ti", "Ti", "Ti", "Ti", "Ti", "Ti", "Ti", "C", "C", "C", "C", "C", "C", "C", "C", "C", "C", "Ti", "Ti", "Ti", "Ti", "Ti", "Ti", "Ti", "Ti", "Ti", "Ti", "C", "C", "C", "C", "C", "C", "C", "C", "C", "C", "Ti", "Ti", "Ti", "Ti", "Ti", "Ti", "Ti", "Ti", "Ti", "Ti", "C", "C", "C", "C", "C", "C", "C", "C", "C", "C", "Ti", "Ti", "Ti", "Ti", "Ti", "Ti", "Ti", "Ti", "Ti", "Ti", "Nb", "Nb", "Nb", "Nb", "Nb", "Nb", "Nb", "Nb", "Nb", "Nb", "Nb", "Nb", "Nb", "Nb", "Nb", "Nb", "Nb", "Nb", "Nb", "Nb", "Nb", "Nb", "Nb", "Nb", "Nb", "Nb", "Nb", "Nb", "Nb", "Nb", "Nb", "Nb", "Nb", "Nb", "Nb", "Nb", "Nb", "Nb", "Nb", "Nb", "Nb", "Nb", "Nb", "Nb", "Nb", "Nb", "Nb", "Nb"], "positions_angstrom": [[-10.693, 1.527, 5.5], [-7.638, -1.529, 5.5], [-7.638, 1.527, 5.5], [-7.638, 4.582, 5.5], [-4.583, -1.529, 5.5], [-4.583, 1.527, 5.5], [-4.583, 4.582, 5.5], [-1.527, 1.527, 5.5], [-10.693, -1.529, 5.5], [-7.638, -4.584, 5.5], [-12.221, -0.0, 5.599], [-9.166, -3.056, 5.599], [-9.166, -0.0, 5.599], [-9.166, 3.055, 5.599], [-6.11, -3.056, 5.599], [-6.11, -0.0, 5.599], [-6.11, 3.055, 5.599], [-3.055, -0.0, 5.599], [-3.055, 3.055, 5.599], [-6.11, 6.11, 5.599], [-12.221, -0.0, 7.687], [-9.166, -3.055, 7.687], [-9.166, 0.0, 7.687], [-9.166, 3.055, 7.687], [-6.111, -3.055, 7.687], [-6.111, -0.0, 7.687], [-6.111, 3.055, 7.687], [-3.055, -0.0, 7.687], [-3.055, 3.055, 7.687], [0.0, 0.0, 7.687], [-10.694, 1.528, 7.687], [-7.638, -1.528, 7.687], [-7.638, 1.528, 7.687], [-7.638, 4.583, 7.687], [-4.583, -1.528, 7.687], [-4.583, 1.528, 7.687], [-4.583, 4.583, 7.687], [-1.528, 1.528, 7.687], [-10.694, -1.528, 7.687], [-7.638, -4.583, 7.687], [-10.693, 1.556, 9.841], [-7.632, -1.533, 9.868], [-7.621, 1.557, 9.884], [-7.654, 4.552, 9.887], [-4.593, -1.545, 9.915], [-4.571, 1.542, 9.912], [-4.582, 4.552, 9.843], [-1.531, 1.531, 9.867], [-10.695, -1.534, 9.818], [-7.635, -4.579, 9.816], [-12.22, 0.002, 9.8], [-9.164, -3.053, 9.828], [-9.145, 0.032, 9.833], [-9.171, 3.068, 9.758], [-6.115, -3.039, 9.775], [-6.1, 0.007, 9.872], [-6.104, 3.047, 9.757], [-3.062, -0.003, 9.873], [-3.049, 3.043, 9.776], [-0.018, -0.028, 9.834], [-12.219, 0.002, 12.004], [-9.164, -3.054, 12.219], [-9.17, 0.066, 12.026], [-9.216, 3.04, 12.829], [-6.211, -3.08, 12.645], [-6.126, 0.02, 12.223], [-6.06, 3.08, 12.828], [-3.035, -0.014, 12.224], [-12.119, -3.026, 12.642], [-9.157, -6.171, 12.026], [-10.723, 1.5, 11.874], [-7.746, -1.529, 11.934], [-7.592, 1.504, 11.948], [-7.678, 4.614, 11.952], [-4.704, -1.509, 12.013], [-4.455, 1.514, 12.01], [-13.714, -1.495, 11.875], [-10.581, -4.576, 11.932], [-10.687, -1.444, 11.816], [-7.64, -4.661, 11.814], [-15.396, -0.416, 14.186], [-17.725, 1.458, 14.376], [-18.718, -1.029, 14.342], [-20.049, -3.484, 14.38], [-19.661, 3.482, 14.38], [-20.996, 1.03, 14.34], [-21.986, -1.46, 14.377], [-23.325, -3.857, 14.243], [-22.913, 3.055, 14.443], [-24.317, 0.41, 14.185], [-25.548, -2.254, 14.244], [-27.493, -0.004, 14.159], [-13.868, -0.217, 16.666], [-15.894, 1.797, 16.676], [-17.159, -0.757, 16.686], [-18.459, -3.342, 16.762], [-17.952, 3.822, 16.722], [-19.218, 1.283, 16.71], [-20.492, -1.29, 16.71], [-21.761, -3.827, 16.722], [-21.254, 3.335, 16.762], [-22.55, 0.75, 16.685], [-23.817, -1.802, 16.674], [-25.846, 0.211, 16.666], [-15.528, -0.509, 19.06], [-17.564, 1.528, 19.06], [-18.838, -1.018, 19.06], [-20.111, -3.564, 19.06], [-19.601, 3.565, 19.06], [-20.874, 1.019, 19.06], [-22.148, -1.528, 19.06], [-23.42, -4.074, 19.06], [-22.911, 3.056, 19.06], [-24.184, 0.509, 19.06], [-25.457, -2.037, 19.06], [-27.494, 0.0, 19.06], [-13.873, -0.254, 21.39], [-15.91, 1.782, 21.39], [-17.183, -0.764, 21.39], [-18.456, -3.31, 21.39], [-17.946, 3.819, 21.39], [-19.22, 1.273, 21.39], [-20.492, -1.273, 21.39], [-21.766, -3.819, 21.39], [-21.256, 3.31, 21.39], [-22.529, 0.764, 21.39], [-23.802, -1.782, 21.39], [-25.839, 0.255, 21.39]]}, "structure_relaxed_by_DFT": {"cell_angstrom": [[-6.111, 6.111, 0.0], [-9.166, -6.111, 0.0], [0.0, 0.0, 26.89]], "elements": ["C", "C", "C", "C", "C", "C", "C", "C", "C", "C", "Ti", "Ti", "Ti", "Ti", "Ti", "Ti", "Ti", "Ti", "Ti", "Ti", "C", "C", "C", "C", "C", "C", "C", "C", "C", "C", "Ti", "Ti", "Ti", "Ti", "Ti", "Ti", "Ti", "Ti", "Ti", "Ti", "C", "C", "C", "C", "C", "C", "C", "C", "C", "C", "Ti", "Ti", "Ti", "Ti", "Ti", "Ti", "Ti", "Ti", "Ti", "Ti", "C", "C", "C", "C", "C", "C", "C", "C", "C", "C", "Ti", "Ti", "Ti", "Ti", "Ti", "Ti", "Ti", "Ti", "Ti", "Ti", "Nb", "Nb", "Nb", "Nb", "Nb", "Nb", "Nb", "Nb", "Nb", "Nb", "Nb", "Nb", "Nb", "Nb", "Nb", "Nb", "Nb", "Nb", "Nb", "Nb", "Nb", "Nb", "Nb", "Nb", "Nb", "Nb", "Nb", "Nb", "Nb", "Nb", "Nb", "Nb", "Nb", "Nb", "Nb", "Nb", "Nb", "Nb", "Nb", "Nb", "Nb", "Nb", "Nb", "Nb", "Nb", "Nb", "Nb", "Nb"], "positions_angstrom": [[-10.693, 1.527, 5.5], [-7.638, -1.529, 5.5], [-7.638, 1.527, 5.5], [-7.638, 4.582, 5.5], [-4.583, -1.529, 5.5], [-4.583, 1.527, 5.5], [-4.583, 4.582, 5.5], [-1.527, 1.527, 5.5], [-10.693, -1.529, 5.5], [-7.638, -4.584, 5.5], [-12.221, -0.0, 5.599], [-9.166, -3.056, 5.599], [-9.166, -0.0, 5.599], [-9.166, 3.055, 5.599], [-6.11, -3.056, 5.599], [-6.11, -0.0, 5.599], [-6.11, 3.055, 5.599], [-3.055, -0.0, 5.599], [-3.055, 3.055, 5.599], [-6.11, 6.11, 5.599], [-12.221, 0.0, 7.687], [-9.166, -3.055, 7.687], [-9.166, 0.0, 7.687], [-9.166, 3.055, 7.687], [-6.111, -3.055, 7.687], [-6.111, 0.0, 7.687], [-6.111, 3.055, 7.687], [-3.055, 0.0, 7.687], [-3.055, 3.055, 7.687], [0.0, 0.0, 7.687], [-10.694, 1.528, 7.687], [-7.638, -1.528, 7.687], [-7.638, 1.528, 7.687], [-7.638, 4.583, 7.687], [-4.583, -1.528, 7.687], [-4.583, 1.528, 7.687], [-4.583, 4.583, 7.687], [-1.528, 1.528, 7.687], [-10.694, -1.528, 7.687], [-7.638, -4.583, 7.687], [-10.693, 1.558, 9.843], [-7.638, -1.534, 9.86], [-7.621, 1.556, 9.88], [-7.655, 4.556, 9.881], [-4.594, -1.54, 9.894], [-4.57, 1.541, 9.894], [-4.583, 4.553, 9.843], [-1.528, 1.535, 9.86], [-10.694, -1.53, 9.821], [-7.637, -4.58, 9.821], [-12.221, -0.0, 9.792], [-9.166, -3.055, 9.8], [-9.157, 0.023, 9.817], [-9.172, 3.065, 9.757], [-6.116, -3.046, 9.761], [-6.105, 0.006, 9.847], [-6.104, 3.046, 9.757], [-3.06, -0.005, 9.847], [-3.049, 3.047, 9.759], [-0.008, -0.022, 9.818], [-12.221, -0.0, 12.001], [-9.165, -3.055, 12.241], [-9.169, 0.066, 12.022], [-9.218, 3.066, 12.777], [-6.214, -3.045, 12.598], [-6.126, 0.016, 12.219], [-6.057, 3.048, 12.779], [-3.038, -0.013, 12.222], [-12.114, -3.063, 12.606], [-9.161, -6.175, 12.023], [-10.726, 1.514, 11.894], [-7.741, -1.527, 11.925], [-7.601, 1.496, 11.964], [-7.676, 4.616, 11.966], [-4.696, -1.493, 12.002], [-4.468, 1.495, 12.001], [-13.716, -1.513, 11.894], [-10.588, -4.583, 11.926], [-10.691, -1.439, 11.853], [-7.638, -4.67, 11.852], [-15.334, -0.393, 14.205], [-17.734, 1.438, 14.358], [-18.698, -1.046, 14.335], [-20.076, -3.471, 14.349], [-19.642, 3.467, 14.352], [-21.021, 1.042, 14.333], [-21.984, -1.443, 14.358], [-23.317, -3.812, 14.237], [-22.915, 3.053, 14.423], [-24.385, 0.387, 14.203], [-25.566, -2.305, 14.237], [-27.496, -0.005, 14.17], [-13.852, -0.228, 16.64], [-15.904, 1.792, 16.654], [-17.148, -0.78, 16.662], [-18.468, -3.346, 16.72], [-17.956, 3.832, 16.687], [-19.222, 1.297, 16.677], [-20.496, -1.3, 16.677], [-21.761, -3.835, 16.686], [-21.25, 3.342, 16.721], [-22.569, 0.776, 16.661], [-23.813, -1.795, 16.654], [-25.865, 0.226, 16.641], [-15.53, -0.51, 18.971], [-17.567, 1.527, 18.971], [-18.84, -1.019, 18.971], [-20.113, -3.565, 18.971], [-19.604, 3.564, 18.971], [-20.877, 1.018, 18.971], [-22.15, -1.528, 18.971], [-23.423, -4.074, 18.971], [-22.914, 3.055, 18.971], [-24.187, 0.509, 18.971], [-25.46, -2.038, 18.971], [-27.497, -0.001, 18.971], [-13.875, -0.255, 21.302], [-15.912, 1.782, 21.302], [-17.185, -0.764, 21.302], [-18.458, -3.31, 21.302], [-17.949, 3.818, 21.302], [-19.222, 1.272, 21.302], [-20.495, -1.274, 21.302], [-21.768, -3.82, 21.302], [-21.259, 3.309, 21.302], [-22.532, 0.763, 21.302], [-23.805, -1.783, 21.302], [-25.842, 0.254, 21.302]]}, "notes_on_the_results": {"warnings": ["The ceramic's top, from which the height is taken, is at its highest C, and 0.75 Å above the bare face's. Of the atoms in its outer 1 Å, 7 of 10 C have risen by 0.19 to 0.75 Å. The rest have kept their heights within 0.1 Å."]}, "run_times": ["search of a film's placings with PET-MAD (128 atoms): 61 s on 16 vCPUs (AMD EPYC).", "r²SCAN+rVV10 relaxation of a slab, 5 runs (48 to 128 atoms): 51 to 1,106 s each on 16 vCPUs (AMD EPYC, Intel Xeon)."]}